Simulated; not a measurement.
{"formula": "Mg4Se3S", "space_group": "Pmn2_1", "property": "piezoelectric response", "method": {"name": "r²SCAN+rVV10, from the Berry phases and stresses of strained cells, the Born charges and the vibrations at Γ, at 0 K, with the response to a field in r²SCAN", "program": "dft", "known_error": "In our tests of r²SCAN on three crystals like wurtzite, d₃₃ was 2 to 20% from the measured one, and a soft crystal's coefficients, or those whose electrons' and atoms' parts largely cancel, can be much further off."}, "notes": ["The coefficients are the independent ones of one domain, in Voigt's notation, with x along a and y in the plane of a and b. e is for a held strain, and d for a free crystal.", "The remaining notes are on the crystal's structure and ground state.", "The gap in r²SCAN+rVV10 is typically 20 to 30% too narrow, by our tests."], "caution": "The crystal's structure or ground state is in some doubt; see the notes after the results.", "values": {"largest_longitudinal_e_C_per_m2": 0.52, "largest_longitudinal_d_pC_per_N": 11.9, "largest_shear_d_pC_per_N": 15.7, "size_of_hydrostatic_d_pC_per_N": 0.9, "largest_longitudinal_g_mV_m_per_N": 168, "largest_thickness_coupling_k2_percent": 5.3, "largest_shear_thickness_coupling_k2_percent": 7.8, "largest_clamped_film_e31f_C_per_m2": 0.48, "largest_harvesting_figure_GPa": 3.5, "e_C_per_m2": {"e15": 0.17, "e24": 0.17, "e31": 0.22, "e32": 0.23, "e33": -0.52}, "d_pC_per_N": {"d15": 10.4, "d24": 10.5, "d31": 5.4, "d32": 5.5, "d33": -11.9}, "elastic_constants_GPa": {"C11": 78.9, "C12": 44.9, "C13": 38.2, "C22": 78.7, "C23": 38.2, "C33": 79.5, "C44": 16.3, "C55": 16.4, "C66": 16.9}}, "structure": {"cell": {"a": 8.321, "b": 7.206, "c": 6.701}, "sites": [["Mg", "2a", 0, 0.1542, 0], ["Mg", "2a", 0, 0.8302, 0.4825], ["Mg", "4b", 0.243, 0.6711, 0.0005], ["Se", "2a", 0, 0.1629, 0.6163], ["Se", "4b", 0.2492, 0.3322, 0.1168], ["S", "2a", 0, 0.8315, 0.1164]], "relaxed_in": "r²SCAN+rVV10", "starting_structure": "a calculated one from the Alexandria database"}, "ground_state": {"method": "r²SCAN+rVV10", "program": "dft", "energy_above_hull_meV_per_atom": 29, "magnetic_order": "none"}, "notes_on_the_results": {"notes": ["The longitudinal e is largest in size along c, at −0.52 C/m². Of that, +0.40 comes from the electrons with the atoms held, and −0.92 from the atoms' shifts, to which the vibration at 266 cm⁻¹ (77% Mg and 23% Se, by kinetic energy) gives −0.63.", "A plate's most nearly longitudinal thickness vibration has a coupling k² of up to 5.3%, with the plate's normal along c. Along it, the static permittivity with the cell held is 7.0, and the stiffness against stretching is 80 GPa. A shear thickness vibration's k² is up to 7.8%, with the normal along (x, y, z) = (0.00, 0.54, 0.84).", "In a film that its substrate holds in the plane, the transverse coefficient e₃₁,f, which is the charge on its faces for a stretch in the plane, is up to 0.48 C/m² in size, with the film's normal along c. The harvesting figure e₃₁,f²/ε is up to 3.5 GPa, with the normal along c, where the film's relative permittivity is 7.4.", "In size, the largest longitudinal d is 11.9 pC/N, along c. The largest voltage coefficient g of a plate with electrodes on its faces, which is d over the free crystal's permittivity, both along its normal, is 168 mV m/N, along c. The largest shear coefficient of any cut is 15.7 pC/N in size, with the field along (x, y, z) = (0.00, 0.52, 0.85), and the shear in a plane that contains the field. The hydrostatic coefficient, which is the polarisation that an equal pressure on all sides gives, is 0.9 pC/N in size. For a field along the polar axis, in whichever sense gives the larger result, the least of the three principal strain coefficients is −5.5 pC/N.", "The remaining notes are on the crystal's structure and ground state.", "Learned potentials relaxed some other structures of this formula and put them higher, and DFT didn't calculate them, so one may still be lower."]}, "run_times": {"this_property": ["r²SCAN+rVV10 finite-difference Γ-point phonons with their ground state (16 atoms, 24 k-points): 8.2 min on 16 vCPUs (AMD EPYC).", "r²SCAN DFPT permittivity and Born charges with their ground state (16 atoms, 24 k-points, 6×6×6 k-mesh for the field's response in a reduced basis): 2.1 min on 16 vCPUs (AMD EPYC).", "r²SCAN+rVV10 single point with Berry-phase polarisation, 7 runs (16 atoms, 48 k-points): 78 s to 3.3 min each on 4 vCPUs, summing to 20 min.", "Together these used 4.1 vCPU-hours."]}}